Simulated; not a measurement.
{"formula": "Pd2In3", "space_group": "P-3m1", "property": "relaxed structure and ground state", "method": {"name": "BEEF-vdW", "program": "VASP 6.6.1", "in_general": "The crystal is relaxed with density functional theory in VASP, a plane-wave PAW code, using BEEF-vdW, a nonlocal van der Waals functional that was trained on molecules, solids and surfaces, with spin. DFT starts from a learned potential's guess (PET-MAD or PET-OMat) where that lies near the starting structure, and from the starting structure too where the guess goes far. A few collinear magnetic orders are tried wherever a moment survives, and the relaxation keeps the starting symmetry unless such an order lowers it. All this is at 0 K, for perfectly ordered crystals, without zero-point energy, spin–orbit coupling or a Hubbard U. VASP gives the energies, forces and stresses, and our own optimiser moves the atoms and the cell, with the stress corrected for the finite cutoff."}, "structure": {"cell": {"a": 4.647, "c": 5.688}, "sites": [["Pd", "2d", "1/3", "2/3", 0.1493], ["In", "1a", 0, 0, 0], ["In", "2d", "1/3", "2/3", 0.6439]], "relaxed_in": "BEEF-vdW", "starting_structure": "a calculated one from the Materials Project", "before_relaxation": {"space_group": "P-3m1", "cell": {"a": 4.561, "c": 5.564}, "sites": [["Pd", "2d", "1/3", "2/3", 0.15], ["In", "1a", 0, 0, 0], ["In", "2d", "1/3", "2/3", 0.6449]]}}, "values": {"volume_Å3_per_atom": 21.27, "density_g_per_cm3": 8.7, "formation_energy_eV_per_atom": -0.429, "band_gap_eV": 0.0, "magnetic_order": "none"}, "notes_on_the_results": {"notes": ["Relaxed Pd₂In₃: space group P-3m1, 5 atoms in the primitive cell, 21.27 Å³ per atom, 8.70 g/cm³", "Neighbours: Pd has 8 In (4 at 2.81, 1 at 2.87 and 3 at 2.93 Å) and 3 Pd at 3.18 Å. In1 has 6 Pd at 2.81 Å and 6 In at 3.36 Å. In2 has 5 Pd (1 at 2.81, 1 at 2.87 and 3 at 2.93 Å) and 6 In (3 at 3.14 and 3 at 3.36 Å).", "Formation energy: −0.429 eV per atom, from fcc Pd (space group Fm-3m, ferromagnetic in BEEF-vdW, unlike the real metal) and tetragonal In (space group I4/mmm).", "Magnetism: no moments. No lower state came from starting with parallel spins.", "Band gap (BEEF-vdW): none, so it is a metal. The density of states at the Fermi level, averaged over about 0.1 eV, is 0.33 per eV per atom."]}, "run_times": {"this_calculation": ["VASP, BEEF-vdW single point, 4 runs (5 atoms): from 27 s (4×4×4 k-mesh, spin-polarised, light settings) to 69 s (525 k-points) on 16 vCPUs, summing to 3.2 min.", "The learned potential PET-OMat, finite-difference Hessian to precondition DFT's relaxation, 2 runs (5 atoms): 8 to 10 s each on 4 vCPUs (AMD EPYC).", "VASP, BEEF-vdW relaxation, 2 runs (5 atoms, 3 steps): 2.0 min (243 k-points) and 3.2 min (525 k-points) on 16 vCPUs (AMD EPYC).", "VASP, BEEF-vdW single point with band energies (5 atoms, 525 k-points, bands at 131 k-points): 94 s on 16 vCPUs (Intel Xeon).", "Together these used 2.7 vCPU-hours."]}}